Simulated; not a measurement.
{"formula": "Ba2ErCu3O6", "space_group": "P4/mmm", "property": "magnetic ground state among collinear orders", "method": {"name": "r²SCAN+U (U = 3 eV on Cu)", "program": "our DFT code", "known_error": "It can choose the wrong order, or give one to a crystal that really has none, and on three antiferromagnets of divalent Cu in our tests, r²SCAN with a U made the strongest coupling 1.3 to 1.9 times the measured one. Its competing phases and elements may have used one too. Put on one zero, their energies agreed within 0.13 meV per atom in nine of ten, but about one magnetic run in fifty ended in another state."}, "notes": ["The moments are spins alone, and a site's is that within a sphere whose radius is about 0.4 of its atom's shortest bond.", "A label such as Cu2 counts that element's sites, in the structure's order.", "Er is calculated as trivalent, with its 4f electrons held in the core, so their moment and levels are left out. Its PAW file is pslibrary's, regenerated with an added f projector that was set by agreement with VASP.", "In our tests on ten oxides and oxychlorides of divalent Cu, the gap in r²SCAN with a U missed measured ones by 0.4 eV on average, and was from 1.0 too narrow to 0.4 too wide."], "caution": "Some of these results are doubtful; see the notes after them.", "structure": {"cell": {"a": 3.841, "c": 11.858}, "sites": [["Ba", "2g", 0, 0, 0.3044], ["Er", "1a", 0, 0, 0], ["Cu", "1d", 0.5, 0.5, 0.5], ["Cu", "2h", 0.5, 0.5, 0.1354], ["O", "2h", 0.5, 0.5, 0.3472], ["O", "4i", 0, 0.5, 0.1181]], "relaxed_in": "r²SCAN+U (U = 3 eV on Cu)", "starting_structure": "a calculated one from the Open Quantum Materials Database"}, "values": {"magnetic_order_without_4f_moments": "antiferromagnetic", "kind_of_order_is_decided_in_this_method": true, "net_moment_without_4f_moments_μB_per_formula_unit": 0.0, "site_moments_without_4f_moments_μB": {"Cu2": [0.59, -0.59]}, "list_of_orders": [{"order": "the ground state's order (spins opposed in all of the Cu2–Cu2 pairs at 3.24 Å, all at 3.84 Å and all at 8.63 Å)", "energy_meV_per_magnetic_atom": -171}, {"order": "spins opposed in all of the Cu2–Cu2 pairs at 3.24 Å, all at 3.84 Å and none at 8.63 Å", "energy_meV_per_magnetic_atom": -171}, {"order": "spins opposed in none of the Cu2–Cu2 pairs at 3.24 Å, all at 3.84 Å and all at 8.63 Å", "energy_meV_per_magnetic_atom": -166}, {"order": "spins opposed in none of the Cu2–Cu2 pairs at 3.24 Å, all at 3.84 Å and none at 8.63 Å", "energy_meV_per_magnetic_atom": -166}, {"order": "parallel spins", "energy_meV_per_magnetic_atom": 0}]}, "ground_state": {"method": "r²SCAN+U", "program": "our DFT code", "energy_above_hull_meV_per_atom": 0}, "notes_on_the_results": {"notes": ["By their coarse meshes of k-points, the list's energies can be several meV off.", "Spins are opposed in all of the Cu2–Cu2 pairs at 3.21 Å and in all at 3.84 Å. The spins form (112) layers 1.1 to 1.3 Å apart, two up and two down. The pairs that O bridges at over 140° are Cu–O–Cu at 3.84 Å (168°), all opposed.", "This is the lowest state found from 13 collinear starts. The list's distances and energies, per magnetic atom, are from rougher runs with fewer k-points, on the structure relaxed from parallel spins. With the two compared states relaxed and with the full k-points, this state lies 175 meV per magnetic atom below parallel spins. The list leaves out further states, from −87 up. In the list, the state at 0 is a metal. The atoms that count as magnetic here are 2/3 of the Cu.", "The electrons with a U may settle in several states, and this is the lowest that a search found in this cell."]}}